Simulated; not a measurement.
{"material": "amorphous In₆₇Al₃₃ oxide", "nominal_atomic_percent": {"Al": 13.2, "In": 26.8, "O": 60.0}, "how_its_cells_were_made": "The learned potential PET-MAD-S 1.6 cooled 6 melts of about 100 atoms (starting temperature 3200 to 3800 K) at 71 to 240 K/ps, with its pressure corrected to DFT's, to 45% of their starting temperature, and then to 300 K in a few ps. VASP, in r²SCAN+rVV10 without spin, then relaxed each glass's atoms and volume at 0 K. Springs kept the hot anions from pairing. So fast a quench leaves more disorder than a real glass has, and the composition may really crystallise or unmix.", "cell": "Number 3 of 6. One cell's values scatter about the glass's.", "atoms_in_the_cell": {"Al": 13, "In": 27, "O": 60}, "structure": {"method": "A learned potential's quench, last relaxed in r²SCAN+rVV10 by our DFT code.", "cubic_cell_side_angstrom": 10.744, "positions_angstrom": {"Al": [[9.41, 2.96, 5.94], [10.01, 6.62, 9.49], [3.09, 0.07, 10.46], [6.26, 7.34, 5.04], [3.91, 8.48, 6.65], [8.6, 4.21, 8.61], [0.09, 5.16, 4.01], [5.06, 6.08, 2.38], [3.61, 8.25, 1.44], [8.8, 1.85, 3.32], [6.1, 3.3, 9.52], [1.09, 8.75, 10.42], [5.93, 2.57, 1.84]], "In": [[5.86, 0.24, 10.19], [3.66, 0.34, 2.8], [9.28, 6.51, 6.21], [9.51, 4.03, 0.84], [9.4, 7.41, 2.43], [3.72, 2.09, 7.64], [7.06, 8.19, 7.93], [1.73, 5.71, 1.31], [0.37, 1.87, 9.46], [8.88, 9.43, 10.56], [3.49, 6.73, 9.36], [6.44, 2.78, 6.02], [3.62, 3.63, 4.11], [7.52, 4.77, 3.31], [1.02, 8.62, 7.16], [3.04, 3.16, 0.15], [8.49, 1.02, 8.23], [0.5, 10.11, 2.63], [1.0, 2.36, 2.36], [6.81, 9.87, 2.63], [2.17, 7.4, 4.25], [5.12, 5.49, 7.04], [6.87, 6.5, 10.72], [1.56, 4.81, 6.59], [1.02, 1.26, 5.73], [5.99, 10.5, 5.45], [9.02, 9.94, 5.34]], "O": [[7.21, 4.66, 9.64], [9.77, 0.27, 9.61], [2.43, 9.2, 2.53], [0.33, 7.93, 9.06], [8.01, 3.18, 4.63], [7.07, 6.46, 6.41], [10.06, 1.05, 2.16], [0.15, 10.28, 6.37], [5.57, 6.8, 8.83], [2.78, 1.21, 1.04], [10.43, 4.41, 5.68], [6.31, 6.55, 3.51], [2.95, 8.31, 8.1], [7.84, 0.44, 3.82], [2.59, 8.96, 5.57], [5.18, 7.16, 0.97], [9.14, 6.04, 4.14], [2.44, 2.81, 6.0], [3.1, 5.46, 7.7], [0.62, 6.55, 2.89], [10.35, 3.91, 2.84], [5.21, 4.31, 5.28], [1.79, 0.92, 3.72], [5.17, 2.91, 0.2], [1.56, 10.32, 9.91], [0.67, 6.87, 6.06], [9.64, 5.55, 8.14], [4.22, 9.7, 0.55], [3.19, 5.19, 10.69], [6.24, 0.76, 1.4], [8.11, 3.41, 7.16], [5.43, 9.27, 7.03], [8.25, 5.73, 1.49], [4.59, 7.14, 5.68], [7.81, 2.89, 2.07], [10.06, 8.92, 3.8], [10.59, 8.83, 0.95], [9.36, 3.12, 9.71], [7.18, 8.81, 4.76], [2.24, 2.63, 8.96], [5.01, 9.81, 3.67], [7.72, 0.63, 6.4], [3.46, 6.8, 2.66], [2.55, 3.84, 2.26], [10.65, 5.8, 0.14], [1.99, 5.15, 4.54], [5.59, 4.41, 2.31], [8.94, 8.45, 6.95], [7.86, 8.59, 1.45], [10.01, 1.77, 4.73], [5.24, 3.56, 7.99], [7.26, 9.81, 9.27], [2.37, 7.68, 0.25], [10.37, 2.11, 7.33], [4.9, 1.4, 6.06], [0.77, 3.06, 0.42], [4.77, 2.1, 3.18], [8.44, 7.43, 9.71], [6.89, 1.8, 9.23], [4.12, 0.66, 9.17]]}}, "density": {"method": "The volume that VASP's r²SCAN+rVV10 gave after the learned potential's quench.", "known_error": "It was 4% from the measured density (root mean square) in 45 oxide glasses and dense films.", "g_per_cm3": 5.91}, "thermal_conductivity": {"method": "Calculated by the harmonic theory of Allen and Feldman, in r²SCAN+rVV10 without spin, by our plane-wave PAW DFT code. That relaxed the cell's atoms again at its volume, to 0.003 eV/Å, and found its force constants by perturbation theory, at 500 eV and Γ. They were interpolated to 4×4×4 wavevectors, with the long-ranged forces of the Born charges. A mode's diffusivity sums its couplings to the others by the heat flux, and we gave that sum's delta function a Gaussian's standard deviation of 1.2 meV, which is four spacings of the lower half of the modes. The modes have Bose–Einstein statistics, and the structure is frozen at every temperature. Anharmonicity, the long free paths of sound waves, any electrons' heat and a film's interfaces are left out.", "known_error": "It usually reads low, and it failed its check on films. For about 55 bulk oxide glasses at room temperature, it gave a median 0.8 of the measured value, and 0.65 to 1.1 for eight in ten. About a quarter of those were measured as diffusivities, which we multiplied by our own heat capacities. For 19 oxide and nitride films the median was 0.8 too, but that range was 0.5 to 1.6, and it predicted the changes between one laboratory's films no better than assuming none. In–Zn and In–Ga–Zn oxides read 0.45 to 0.75, and no oxide of Hf or Zr could be checked. Other temperatures are nearly unchecked, and the cold values can be much lower still, as Si₃N₄'s was at 100 K.", "at_300_k_w_per_m_k": 0.774, "along_x_y_and_z_at_300_k_w_per_m_k": [0.787, 0.734, 0.802], "by_temperature_w_per_m_k": {"100 K": 0.403, "150 K": 0.546, "200 K": 0.65, "250 K": 0.723, "300 K": 0.774, "400 K": 0.838, "500 K": 0.873, "600 K": 0.894}}, "dielectric_response": {"method": "Perturbation theory in r²SCAN+rVV10 by our DFT code, on a shifted 2×2×2 mesh, with the ions' part from the harmonic modes at Γ. One soft mode can dominate that part in a cell.", "known_error": "These weren't themselves checked against measurements. In 356 oxide cells both constants were a median 2% above those of a method in VASP, whose static constant erred by about 25% against measured oxides. That one was 1.6 to 1.8 times too high for five of nine films with much La or Zr, and only 0.4 to 0.6 of the four highest measured constants, those of Nb₂O₅, SrTa₂O₆, LaLuO₃ and a bismuth borate.", "electronic_dielectric_constant": 3.97, "static_dielectric_constant": 14.4, "mean_born_charges_e": {"Al": 2.79, "In": 3.24, "O": -2.06}}, "notes_on_the_results": {"remarks": ["1 of the 6 melts showed Bragg peaks at first, and ended amorphous only when cooled again, faster."]}, "run_times": ["r²SCAN+rVV10 relaxation, perturbation theory with a field and Allen–Feldman sums in our DFT code (100 atoms): 490 s on 16 vCPUs (AMD EPYC)."]}